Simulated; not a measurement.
{"formula": "BaB2Se6", "space_group": "Cmce", "property": "elastic stiffness", "method": {"name": "r²SCAN, from the stresses under strains of about 1% with the atoms relaxed, at 0 K", "program": "dft", "known_error": "In our tests of r²SCAN on semiconductors and insulators without moments, the bulk modulus was typically 6% from the measured one (167 crystals), and the shear modulus 4%, mostly too high (57)."}, "notes": ["The constants are the independent ones, in Voigt's notation, with x along a and y in the plane of a and b.", "The first three moduli are a polycrystal's, as Hill's means of Reuss's and Voigt's bounds, and they give the sound speeds and the Debye temperature. The hydrostatic bulk modulus is a single crystal's, in the limit of zero pressure. The minimum conductivity is Cahill's estimate of what vibrations alone would carry in the same solid fully disordered, at high temperature, and isn't the crystal's.", "An elastically stable crystal can still have unstable vibrations.", "The remaining notes are on the crystal's structure and ground state.", "The gap in r²SCAN is typically 20 to 30% too narrow, by our tests."], "caution": "Some of these results are doubtful; see the notes after them.", "structure": {"cell": {"a": 11.398, "b": 7.715, "c": 10.515}, "sites": [["Ba", "4a", 0, 0, 0], ["B", "8d", 0.3867, 0, 0], ["Se", "8f", 0, 0.0993, 0.3634], ["Se", "16g", 0.208, 0.1853, 0.5921]], "relaxed_in": "r²SCAN", "starting_structure": "a measured one from the Crystallography Open Database"}, "values": {"bulk_modulus_GPa": 25.3, "shear_modulus_GPa": 11.8, "young_modulus_GPa": 30.6, "poisson_ratio": 0.3, "elastically_stable": true, "elastic_constants_GPa": {"C11": 52.1, "C12": 37.7, "C13": 7.3, "C22": 66.2, "C23": 9.1, "C33": 30.2, "C44": 3.8, "C55": 6.1, "C66": 35.4}, "density_g_per_cm3": 4.55, "hydrostatic_bulk_modulus_GPa": 22.1, "bulk_modulus_bounds_GPa": [22.1, 28.5], "shear_modulus_bounds_GPa": [8.2, 15.4], "universal_anisotropy_index": 4.7, "bulk_over_shear_modulus": 2.15, "young_moduli_along_x_y_z_GPa": [30.5, 38.4, 28.8], "linear_compressibilities_along_x_y_z_per_TPa": [12.1, 4.27, 28.9], "longitudinal_sound_speed_km_per_s": 3.0, "transverse_sound_speed_km_per_s": 1.61, "mean_sound_speed_km_per_s": 1.8, "debye_temperature_K": 181, "minimum_lattice_thermal_conductivity_W_per_m_K": 0.4}, "ground_state": {"method": "r²SCAN", "program": "dft", "energy_above_hull_meV_per_atom": 4, "magnetic_order": "none"}, "notes_on_the_results": {"notes": ["The crystal is so anisotropic that its polycrystal's shear modulus, and what follows from that, is only a rough guide."]}, "run_times": {"this_property": ["r²SCAN relaxation in a fixed cell for the elastic constants, 7 runs (18 atoms, 48 k-points): from 9 s (1 step) to 58 s (6 steps) on 16 vCPUs, summing to 3.1 min."]}}